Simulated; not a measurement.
{"formula": "Ac3AuO6", "space_group": "P2/m", "property": "band gap", "method": {"name": "HSE06, without phonons or spin–orbit coupling, but for the values that name the coupling", "program": "dft", "known_error": "In our one test on a compound with trivalent Cu, Ag or Au, the mixed-valent AgO, HSE06's gap was a few tenths of an eV narrower than the measured one, though it often overstates other metals' gaps between d levels."}, "notes": ["If this gap lies between the filled and the empty d levels of Au, excitations within that shell can absorb light far below it.", "The change that spin–orbit coupling makes to the gap is from HSE06 made self-consistent with it.", "Coordinates of k are in the reciprocal axes of the conventional cell."], "structure": {"cell": {"a": 4.155, "b": 5.884, "c": 7.173, "beta": 104.05}, "sites": [["Au", "1a", 0, 0, 0], ["Ac", "1c", 0, 0, 0.5], ["Ac", "2n", 0.3874, 0.5, 0.2218], ["O", "2l", 0.5, 0.2546, 0.5], ["O", "4o", 0.1337, 0.2459, 0.8375]], "relaxed_in": "r²SCAN", "starting_structure": "a guess, made by putting other elements into another crystal's structure, and relaxing or resizing it with learned potentials"}, "values": {"band_gap_eV": 3.32, "gap_type": "indirect, but nearly direct", "valence_top_at": "zone-boundary point k = (0.5, 0.5, −0.5)", "conduction_bottom_at": "zone-boundary point k = (0, 0.5, 0.5)", "least_direct_gap_eV": 3.35, "least_direct_gap_at": "zone-boundary point k = (0, 0.5, 0.5)", "band_gap_with_spin_orbit_eV": 3.28, "least_direct_gap_with_spin_orbit_eV": 3.3}, "ground_state": {"method": "r²SCAN", "program": "dft", "energy_above_hull_meV_per_atom": 0, "band_gap_eV": 2.12, "band_gap_with_spin_orbit_eV": 2.09, "magnetic_order": "none"}, "notes_on_the_results": {"notes": ["In hindsight, the test on AgO probably shows no error of HSE06's.", "The remaining notes are on the crystal's structure and ground state.", "The crystal's relaxation began in space group P-1 with 10 atoms in the primitive cell, and ended within 0.03 Å of the higher symmetry of space group P2/m."]}, "run_times": {"this_property": ["HSE06 single point with band energies, 2 runs (10 atoms): 15 s (30 k-points, bands at 2 k-points) and 22 s (64 k-points, bands at 1 k-point) on 16 vCPUs (AMD EPYC).", "HSE06+SOC single point with band energies (10 atoms, 30 k-points, bands at 2 k-points): 12 min on 32 vCPUs (Intel Xeon).", "Together these used 6.3 vCPU-hours."]}}